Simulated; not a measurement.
{"formula": "EuRhF6", "space_group": "P-1", "property": "Mössbauer parameters", "of": {"nucleus": "151Eu"}, "method": {"name": "r²SCAN", "program": "dft", "known_error": "In our tests its isomer shifts missed 26 measured ones by 1.3 mm/s on average, of a range of 14."}, "notes": ["The parameters are for atoms at rest. Velocities are for the γ ray of 21.54 keV. The coupling is eQVzz, for the ground level's tabulated quadrupole moment Q of +903 mb (Stone, IAEA, INDC(NDS)-0833, 2021).", "The isomer shift is against EuF₃, from the density at the nucleus by a straight line that is fitted to the measured shifts of 26 sites. It spreads the shifts of Eu(II) about half as widely again as they are measured. For Eu(III) it has held only in oxides and a fluoride. Beside Cl and Br, r²SCAN left that ion partly divalent, and its shift 4 mm/s too low. We haven't compared this nucleus's calculated couplings with measured ones.", "Spin–orbit coupling is left out, which can move the gradients at and beside Eu. In our tests it moved some heavy elements' by next to nothing, and Bi's in Bi₂Se₃ by over half.", "The gradients are those of the magnetic state, whose order, uneven filling of the orbitals or slight distortion can give a site a gradient or an asymmetry that the structure's symmetry forbids.", "The remaining notes are on the crystal's structure and ground state.", "r²SCAN puts Eu's filled 4f levels too high, which narrows the gap of a compound of divalent Eu or closes it, and its volume can be 5% too small. It also binds trivalent Eu too weakly, by about 0.6 eV for each Eu atom beyond its usual error, in our test against measurement.", "Beside the open 4f shell of trivalent Ce, Eu or Yb, the gap in r²SCAN usually opens at the 4f levels, and was 4 to 8 times too narrow in our tests on five oxides.", "r²SCAN can choose the wrong magnetic order, or give one to a crystal that really has none."], "caution": "The crystal's structure or ground state is in some doubt; see the notes after the results.", "structure": {"cell": {"a": 5.118, "b": 5.266, "c": 5.706, "alpha": 64.86, "beta": 65.79, "gamma": 62.12}, "sites": [["Eu", "1a", 0, 0, 0], ["Rh", "1h", 0.5, 0.5, 0.5], ["F", "2i", 0.132, 0.7252, 0.7274], ["F", "2i", 0.265, 0.5705, 0.2657], ["F", "2i", 0.4194, 0.1292, 0.7387]], "relaxed_in": "r²SCAN", "starting_structure": "a calculated one from the Alexandria database"}, "values": {"sites": {"Eu": {"isomer_shift_mm_per_s": -1.1, "quadrupole_coupling_mm_per_s": null}}}, "ground_state": {"method": "r²SCAN", "program": "dft", "energy_above_hull_meV_per_atom": 56, "magnetic_order": "ferromagnetic"}, "notes_on_the_results": {"notes": ["At Eu the calculation gives a quadrupole coupling eQVzz of +8.31 mm/s, from Vzz = +6.61 at 65° to its shortest bond (to F) and η = 0.23, with Vzz in 10²¹ V/m².", "No quadrupole coupling is given as a value, since the f shell isn't half full, and this calculation can't be relied on for which of its orbitals are filled.", "No hyperfine field is given, since in our tests at Eu and Gd its contact part was 3 to 8 times the whole measured field.", "The remaining notes are on the crystal's structure and ground state.", "The crystal's relaxation began in space group R-3 with 8 atoms in the primitive cell, and didn't keep that symmetry.", "Its Eu has a moment of about 6 μB, which marks it as trivalent, or nearly so. The real trivalent ion has no moment in its ground state, since its orbital moment, which is left out here, cancels its spin. r²SCAN also puts its one empty majority-spin 4f level at or just above the Fermi level, which closes any real gap or makes it far too narrow."]}, "run_times": {"this_property": ["r²SCAN single point with electric field gradients (16 atoms, 200 k-points, spin-polarised): 1.8 min on 16 vCPUs (Intel Xeon)."]}}